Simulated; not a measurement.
{"formula": "Ag5Cr2F12", "space_group": "C2/m", "property": "lattice thermal conductivity", "of": {"temperature_K": 300}, "method": {"name": "the phonons' Boltzmann equation with three-phonon, four-phonon and isotope scattering but none by spins, and wave-like tunnelling between branches, on forces from r²SCAN+U", "program": "The DFT code, phono3py 4.13 and FourPhonon 1.3, with our own scripts for the force constants", "known_error": "In our tests near 300 K, some in PBEsol, crystals that were too anharmonic for this method or had imaginary modes came out at 0.3 to 4 times the measured value."}, "notes": ["The crystal is taken as perfectly ordered, and any mixing of its elements on one kind of site, as in a solid solution, would usually lower the conductivity, and greatly if their masses differ widely.", "An element's sites are numbered in the order in which the structure lists them.", "Wavevectors q are in the reciprocal axes of the conventional cell.", "The remaining notes are on the crystal's structure and ground state.", "r²SCAN+U can choose the wrong magnetic order, or give one to a crystal that really has none."], "caution": "Some of these results are doubtful; see the notes after them.", "values": {"conductivity_W_per_m_K": null}, "structure": {"cell": {"a": 12.905, "b": 6.003, "c": 7.413, "beta": 108.7}, "sites": [["Ag", "2a", 0, 0, 0], ["Ag", "4i", 0.3014, 0, 0.6885], ["Ag", "4i", 0.2879, 0, 0.1035], ["Cr", "4h", 0, 0.2507, 0.5], ["F", "4i", -0.005, 0, 0.3326], ["F", "4i", 0.5047, 0, 0.6722], ["F", "8j", 0.131, 0.2361, 0.0569], ["F", "8j", 0.153, 0.2606, 0.5739]], "relaxed_in": "r²SCAN+U (U = 1 eV on Cr)", "starting_structure": "a calculated one from the Alexandria database"}, "ground_state": {"method": "r²SCAN+U", "program": "dft", "energy_above_hull_meV_per_atom": 51, "magnetic_order": "antiferromagnetic"}, "notes_on_the_results": {"notes": ["The conductivity isn't settled, since at 300 K the calculated widths of its phonons are on average 11.1% of their frequencies, and we trust this perturbation theory only up to 8%. The fitted force constants give no imaginary phonon.", "The solution itself came to 1.02 W/(m K), as a mean over directions. That and the figures below may be far off, and count as no values. In our tests, crystals that were too anharmonic mostly came out at 0.4 to 0.9 times their measured conductivities, but CuI at 4 times. The force constants were fitted to the forces in 36 randomly displaced supercells, with Born charges found by perturbation theory with PBEsol+U, on the crystal as relaxed in that, with a U of 5 eV on Ag and 2.8 eV on Cr.", "By direction, the solution came to 0.86 W/(m K) along a, 1.66 along b and 0.49 along c, and its principal values are 0.49, 0.89 and 1.66. The lowest lies 2° from c.", "The forces are those of the antiferromagnetic state that was calculated, at 0 K. Its spins then have less symmetry than the crystal, so the fit averages the force constants over their domains, and misses the harmonic forces by 1.2%. Heat that the spins carry is left out, and so is their scattering of phonons. That scattering would lower the lattice's part, above all where the spins are disordered. In our test at 300 K, MnF₂, MnO and MnTe, and NiO and Fe₂O₃ with a U, came out at 0.7 to 1.4 times their measured conductivities, but Cr₂O₃ at 3.4 times.", "The heat capacity is 2.53 MJ/(m³ K). In displacements as large as classical thermal motion's, the cubic forces are 23% of the harmonic ones. The strongest bonds set that figure, which says little of a loosely held atom. Over all the modes, most of which carry little heat, the phonons' widths are on average 11.1% of their frequencies. Four-phonon collisions make 25% of the scattering of those that carry the heat.", "Half of the heat is carried by phonons below 70 cm⁻¹, and nine tenths below 483, in a spectrum that reaches 619. Half is carried by free paths of over 2.0 nm, in modes that hold 3.2% of the heat capacity. Half is carried by phonons that are faster than 1.9 km/s, and half by those that live longer than 0.80 ps. These medians follow whichever modes still carry the heat, so more scattering can raise them. Those figures are of the mean over directions. In the worst one, half of the heat is carried by modes that hold 0.23% of the heat capacity, and the carriers' velocities have a median component that way of 1.4 km/s, and their lifetimes a median of 3.6 ps. In the best, those are 3.2%, 2.1 km/s and 0.64 ps.", "By frequency, in steps of 100 cm⁻¹ from zero, the shares of the heat are 54, 9, 7, 10, 12 and 7%. By branch, counted from the lowest at each wavevector, the first 6 carry 14, 19, 7, 3, 2 and 2%, and the other 51 together 53%.", "These are the 8 modes with the largest shares of the heat on this mesh of 378 wavevectors, each with its number of equivalent wavevectors, its frequency, speed and lifetime, and their joint share: branch 2 at q = (0, 0, 1/7), ×2, 9 cm⁻¹, 2.8 km/s, 39 ps, 6.5%; branch 3 at q = (0, 0, 1/7), ×2, 21 cm⁻¹, 3.1 km/s, 11 ps, 2.3%; branch 3 at q = (0, 1/9, 0), ×2, 27 cm⁻¹, 3.6 km/s, 6.6 ps, 1.6%; branch 2 at q = (0, 1/9, 1/7), ×4, 17 cm⁻¹, 1.8 km/s, 13 ps, 1.6%; branch 3 at q = (0, 1/9, 1/7), ×4, 32 cm⁻¹, 3.0 km/s, 3.6 ps, 1.3%; branch 1 at q = (0, 1/9, 1/7), ×4, 13 cm⁻¹, 1.8 km/s, 10 ps, 1.2%; branch 2 at q = (1/3, 0, −1/7), ×2, 16 cm⁻¹, 1.8 km/s, 12 ps, 1.1%; branch 2 at q = (0, 0, 2/7), ×2, 18 cm⁻¹, 2.4 km/s, 10 ps, 1.0%. The modes nearest Γ also stand for the longer waves that the mesh misses, so their shares, and those of the lowest frequencies, depend on the mesh. The four-phonon rates are sampled at random, so the lifetime and share of a mode that is scattered mostly that way can be far off.", "It would be 23% higher without four-phonon scattering, the same with one isotope of each element, and the same by relaxation times, which treat every collision as resisting the flow. Tunnelling between modes gives 39% of it, or 0.39 W/(m K), which is left out of the shares of the heat above. Our own correction for the longest sound waves, which phono3py's mesh samples poorly, gives 5% of the conductivity. In grains of 100 nm, whose walls scatter every phonon, it is 0.96 W/(m K), or 94% as much. That includes 0.39 W/(m K) of tunnelling, which was calculated again with the walls' scattering added to the modes' widths. Of the heat in those grains, tunnelling aside, half is carried below 96 cm⁻¹ and nine tenths below 484, and the lowest three branches carry 36%. With tunnelling, the conductivity within such a grain is 0.78 W/(m K) along a, 1.62 along b and 0.46 along c. Tunnelling isn't calculated again for the mean values without four-phonon scattering and with one isotope of each element, but is held at 0.39 W/(m K).", "By the fitted force constants, the lowest optical mode at Γ is 40 cm⁻¹, with 67% of its kinetic energy on Ag (34% on Ag3 and 17% on Ag1), 23% on F and 10% on Cr; and the lowest mode of the waves that double the cell, at the zone-boundary point q = (1, 0, 0), is 21 cm⁻¹, moving the atoms mostly along c, with 66% of its kinetic energy on Ag (28% on Ag2 and 26% on Ag3), 22% on F and 13% on Cr. Under 40 cm⁻¹ the fit can be off by tens of cm⁻¹, and can hide a weak instability. A mode can be low because its atoms are heavy, so these shares needn't show which atom is held most loosely.", "At 300 K its phonons are strongly damped. Heat then also shifts their frequencies, which is left out, and can change the value by a third or more.", "A separate calculation of its harmonic spectrum, by frozen waves, found no imaginary mode at its own wavevectors.", "The remaining notes are on the crystal's structure and ground state.", "The crystal has moments on Ag, which has no U, and in our tests on such compounds the gap in r²SCAN+U was typically a third of HSE06's."]}, "run_times": {"this_property": ["Drawing of randomly displaced supercells: 2 s on 4 vCPUs (Intel Xeon).", "r²SCAN+U single point, 42 runs (spin-polarised): from 44 s (114 atoms, 4 k-points) to 6.9 min (190 atoms, 6 k-points) on 16 vCPUs (AMD EPYC), summing to 1.7 h.", "PBEsol+U single point, 3 runs (38 atoms, spin-polarised): from 12 s (18 k-points) to 32 s (80 k-points) on 16 vCPUs (AMD EPYC), summing to 56 s.", "PBEsol+U search for the lowest filling of the orbitals (38 atoms, 4 k-points, spin-polarised, light settings): 58 s on 4 vCPUs (AMD EPYC).", "PBEsol+U relaxation (38 atoms, 18 k-points, spin-polarised, 7 steps): 30 s on 16 vCPUs (AMD EPYC).", "PBEsol+U single point with band energies, 2 runs (38 atoms, 80 k-points, spin-polarised): 99 s (bands at 104 k-points) and 1.8 min (bands at 76 k-points) on 16 vCPUs (AMD EPYC).", "PBEsol+U DFPT permittivity and Born charges with their ground state (38 atoms, 48 k-points, further k-points of its own for the field's response, spin-polarised): 4.9 min on 16 vCPUs (AMD EPYC).", "phono3py and FourPhonon, phonon Boltzmann transport with three-phonon scattering and randomly sampled four-phonon processes, after a fit of force constants to given forces (19 atoms, 378 three-phonon q-points): 7.2 min on 16 vCPUs (AMD EPYC).", "Together these used 33 vCPU-hours."]}}